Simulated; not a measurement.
{"series": "added I, on bare Pd(111)", "what_changes": "the coverage", "about": "These values are gathered from the members' own records, and the series may have further members that aren't given here. A pair of members is compared in the methods that have both. The methods disagree on it if two put it in opposite orders, each by more than any stated margin, and it's otherwise too close to tell if one is within that margin. Signs are counted likewise. A percentage is null where the mean size is within the margin. Agreement between methods doesn't show that they're right.", "quantities": [{"quantity": "the mean energy of 1/2 I₂(g) → I(surface), in eV", "methods_and_checks": ["r²SCAN+rVV10, on the lowest structures that a search on learned potentials and DFT's relaxations found. A mean or a change counts from the starting surface. RPBE and rev-vdW-DF2 are single points on the r²SCAN+rVV10 structures and lattice, and of those only rev-vdW-DF2 has dispersion. The cell keeps the untreated lattice, so a modified layer can be strained. Energies have no zero-point, thermal or spin–orbit terms, and none is a barrier. Against measurements, r²SCAN+rVV10 overbound atoms on metals by a mean 12% of their bonds (28% for halogens), where RPBE erred by 5%, and its shifts of levels were off by 38%. Both missed our marks."], "members": [{"member": "1.3 per nm², or 1/12 for each (1×1) cell of the unreconstructed face", "note": "The added atoms lie on the surface, and break none of its back bonds. Its own record lists a doubt.", "r²SCAN+rVV10": -2.3, "RPBE": -1.36, "rev-vdW-DF2": -2.05}, {"member": "3.8 per nm², or 1/4 for each (1×1) cell of the unreconstructed face", "note": "The added atoms lie on the surface, and break none of its back bonds. Its own record lists a doubt.", "r²SCAN+rVV10": -2.26, "RPBE": -1.34, "rev-vdW-DF2": -2.0}, {"member": "5.1 per nm², or 1/3 for each (1×1) cell of the unreconstructed face", "note": "The added atoms lie on the surface, and break none of its back bonds. Its own record lists a doubt.", "r²SCAN+rVV10": -2.2, "RPBE": -1.23, "rev-vdW-DF2": -1.93}, {"member": "7.6 per nm², or 1/2 for each (1×1) cell of the unreconstructed face", "note": "Back bonds broken in the cell: 8. Added atoms that lie beneath a neighbour: 0. Atoms other than H, N, O, S and halogens that lie over 1.2 Å from the starting places that they best match: 1 Pd (up to 4.5 Å; 1 lifted by over 1.5 Å, and at most 2.4). New bonds among the surface's own atoms: 1 Pd–Pd. Its own record lists a doubt.", "r²SCAN+rVV10": -1.58, "RPBE": -0.78, "rev-vdW-DF2": -1.41}, {"member": "11.4 per nm², or 3/4 for each (1×1) cell of the unreconstructed face", "note": "Back bonds broken in the cell: 16. Added atoms that lie beneath a neighbour: 4. Atoms other than H, N, O, S and halogens that lie over 1.2 Å from the starting places that they best match: 2 Pd (up to 5.1 Å; 2 lifted by over 1.5 Å, and at most 3.9). Its own record lists a doubt.", "r²SCAN+rVV10": -1.26, "RPBE": -0.51, "rev-vdW-DF2": -1.12}], "agreement": {"margin": 0.03, "all methods": {"on_each_member's_sign": {"agree": 5, "disagree": 0}, "on_each_pair's_order": {"agree": 9, "disagree": 0, "too_close_to_tell": 1}}, "RPBE against r²SCAN+rVV10": {"on_each_member's_sign": {"agree": 5, "disagree": 0}, "on_each_pair's_order": {"agree": 9, "disagree": 0, "too_close_to_tell": 1}, "mean_difference": 0.876, "mean_absolute_difference_as_percent_of_the_mean_size": 45.6, "mean_absolute_difference_in_changes_between_members_as_percent_of_their_mean_size": 21.0}, "rev-vdW-DF2 against r²SCAN+rVV10": {"on_each_member's_sign": {"agree": 5, "disagree": 0}, "on_each_pair's_order": {"agree": 10, "disagree": 0}, "mean_difference": 0.218, "mean_absolute_difference_as_percent_of_the_mean_size": 11.4, "mean_absolute_difference_in_changes_between_members_as_percent_of_their_mean_size": 12.7}}}, {"quantity": "the change of the work function, in eV", "methods_and_checks": [{"for": ["1.3 per nm², or 1/12 for each (1×1) cell of the unreconstructed face", "3.8 per nm², or 1/4 for each (1×1) cell of the unreconstructed face", "5.1 per nm², or 1/3 for each (1×1) cell of the unreconstructed face"], "about": "r²SCAN+rVV10, on the lowest structures that a search on learned potentials and DFT's relaxations found. A mean or a change counts from the starting surface. RPBE and rev-vdW-DF2 are single points on the r²SCAN+rVV10 structures and lattice, and of those only rev-vdW-DF2 has dispersion. The cell keeps the untreated lattice, so a modified layer can be strained. Energies have no zero-point, thermal or spin–orbit terms, and none is a barrier. Against measurements, r²SCAN+rVV10 overbound atoms on metals by a mean 12% of their bonds (28% for halogens), where RPBE erred by 5%, and its shifts of levels were off by 38%. Both missed our marks."}, {"for": ["7.6 per nm², or 1/2 for each (1×1) cell of the unreconstructed face", "11.4 per nm², or 3/4 for each (1×1) cell of the unreconstructed face"], "about": "r²SCAN+rVV10, on the lowest structures that a search on learned potentials and DFT's relaxations found. A mean or a change counts from the starting surface. RPBE and rev-vdW-DF2 are single points on the r²SCAN+rVV10 structures and lattice, and of those only rev-vdW-DF2 has dispersion. The cell keeps the untreated lattice, so a modified layer can be strained. Energies have no zero-point, thermal or spin–orbit terms, and none is a barrier. Against measurements, r²SCAN+rVV10 overbound atoms on metals by a mean 12% of their bonds (28% for halogens), where RPBE erred by 5%, and its shifts of levels were off by 38%. Both missed our marks. A rebuilt layer's shift of levels depends on the structure that its search ended in, which all the methods share. In 76 such layers a second search moved it by a mean 22% (0.24 eV) in r²SCAN+rVV10, and by up to 2 eV, with a change of sign. It moved 78 plain overlayers' shifts by a mean 4%, and seven of those by 0.05 to 0.5 eV."}], "members": [{"member": "1.3 per nm², or 1/12 for each (1×1) cell of the unreconstructed face", "note": "Its own record lists a doubt.", "r²SCAN+rVV10": -0.21, "RPBE": -0.23, "rev-vdW-DF2": -0.33}, {"member": "3.8 per nm², or 1/4 for each (1×1) cell of the unreconstructed face", "note": "Its own record lists a doubt.", "r²SCAN+rVV10": -0.41, "RPBE": -0.44, "rev-vdW-DF2": -0.63}, {"member": "5.1 per nm², or 1/3 for each (1×1) cell of the unreconstructed face", "note": "Its own record lists a doubt.", "r²SCAN+rVV10": -0.39, "RPBE": -0.45, "rev-vdW-DF2": -0.65}, {"member": "7.6 per nm², or 1/2 for each (1×1) cell of the unreconstructed face", "note": "Its own record lists a doubt.", "r²SCAN+rVV10": 0.48, "RPBE": 0.41, "rev-vdW-DF2": 0.17}, {"member": "11.4 per nm², or 3/4 for each (1×1) cell of the unreconstructed face", "note": "Its own record lists a doubt.", "r²SCAN+rVV10": 0.06, "RPBE": 0.01, "rev-vdW-DF2": -0.2}], "agreement": {"margin": 0.03, "all methods": {"on_each_member's_sign": {"agree": 4, "disagree": 1}, "on_each_pair's_order": {"agree": 9, "disagree": 0, "too_close_to_tell": 1}}, "RPBE against r²SCAN+rVV10": {"on_each_member's_sign": {"agree": 4, "disagree": 0, "too_close_to_tell": 1}, "on_each_pair's_order": {"agree": 9, "disagree": 0, "too_close_to_tell": 1}, "mean_difference": -0.046, "mean_absolute_difference_as_percent_of_the_mean_size": 14.8, "mean_absolute_difference_in_changes_between_members_as_percent_of_their_mean_size": 5.8}, "rev-vdW-DF2 against r²SCAN+rVV10": {"on_each_member's_sign": {"agree": 4, "disagree": 1}, "on_each_pair's_order": {"agree": 9, "disagree": 0, "too_close_to_tell": 1}, "mean_difference": -0.234, "mean_absolute_difference_as_percent_of_the_mean_size": 75.5, "mean_absolute_difference_in_changes_between_members_as_percent_of_their_mean_size": 18.8}}}, {"quantity": "the energy to take off Pd(g), in eV", "methods_and_checks": ["r²SCAN+rVV10. Each value is one local removal from the lowest structure that a search found, with ligands from within 5 Å. What stays behind was only relaxed, so a value is an upper bound, and can jump by several eV between members with the atom that was within reach and how well its hole heals. All the methods share those structures, so their agreement doesn't make such a jump a trend in etching. None has been checked against a measurement. RPBE and rev-vdW-DF2 are single points on the r²SCAN+rVV10 structures and lattice, and of those only rev-vdW-DF2 has dispersion. The cell keeps the untreated lattice, so a modified layer can be strained. Energies have no zero-point, thermal or spin–orbit terms, and none is a barrier."], "members": [{"member": "1.3 per nm², or 1/12 for each (1×1) cell of the unreconstructed face", "note": "Bonds cut: 9 Pd–Pd and 1 Pd–I. Its own record lists a doubt.", "r²SCAN+rVV10": 5.12, "RPBE": 3.61, "rev-vdW-DF2": 4.64}, {"member": "3.8 per nm², or 1/4 for each (1×1) cell of the unreconstructed face", "note": "Bonds cut: 9 Pd–Pd and 1 Pd–I. Its own record lists a doubt.", "r²SCAN+rVV10": 5.15, "RPBE": 3.63, "rev-vdW-DF2": 4.64}, {"member": "5.1 per nm², or 1/3 for each (1×1) cell of the unreconstructed face", "note": "Bonds cut: 9 Pd–Pd and 1 Pd–I. Its own record lists a doubt.", "r²SCAN+rVV10": 5.2, "RPBE": 3.54, "rev-vdW-DF2": 4.65}, {"member": "11.4 per nm², or 3/4 for each (1×1) cell of the unreconstructed face", "note": "Bonds cut: 8 Pd–Pd and 2 Pd–I. Its own record lists a doubt.", "r²SCAN+rVV10": 4.55, "RPBE": 3.01, "rev-vdW-DF2": 4.11}], "agreement": {"margin": 0.03, "all methods": {"on_each_member's_sign": {"agree": 4, "disagree": 0}, "on_each_pair's_order": {"agree": 3, "disagree": 2, "too_close_to_tell": 1}}, "RPBE against r²SCAN+rVV10": {"on_each_member's_sign": {"agree": 4, "disagree": 0}, "on_each_pair's_order": {"agree": 3, "disagree": 2, "too_close_to_tell": 1}, "mean_difference": -1.56, "mean_absolute_difference_as_percent_of_the_mean_size": 31.1, "mean_absolute_difference_in_changes_between_members_as_percent_of_their_mean_size": 23.7}, "rev-vdW-DF2 against r²SCAN+rVV10": {"on_each_member's_sign": {"agree": 4, "disagree": 0}, "on_each_pair's_order": {"agree": 3, "disagree": 0, "too_close_to_tell": 3}, "mean_difference": -0.495, "mean_absolute_difference_as_percent_of_the_mean_size": 9.9, "mean_absolute_difference_in_changes_between_members_as_percent_of_their_mean_size": 18.2}}}, {"quantity": "the energy to take off PdI₂(g), in eV", "methods_and_checks": ["r²SCAN+rVV10. Each value is one local removal from the lowest structure that a search found, with ligands from within 5 Å. What stays behind was only relaxed, so a value is an upper bound, and can jump by several eV between members with the atom that was within reach and how well its hole heals. All the methods share those structures, so their agreement doesn't make such a jump a trend in etching. None has been checked against a measurement. RPBE and rev-vdW-DF2 are single points on the r²SCAN+rVV10 structures and lattice, and of those only rev-vdW-DF2 has dispersion. The cell keeps the untreated lattice, so a modified layer can be strained. Energies have no zero-point, thermal or spin–orbit terms, and none is a barrier."], "members": [{"member": "3.8 per nm², or 1/4 for each (1×1) cell of the unreconstructed face", "note": "Bonds cut: 9 Pd–Pd and 6 Pd–I. It had none of its 2 ligands, and took 2 from other atoms. With the rest in its lowest known form it would be 6.67 eV in r²SCAN+rVV10, by a run with a doubt. Its own record lists a doubt.", "r²SCAN+rVV10": 6.91, "RPBE": 4.09, "rev-vdW-DF2": 6.17}, {"member": "5.1 per nm², or 1/3 for each (1×1) cell of the unreconstructed face", "note": "Bonds cut: 9 Pd–Pd and 5 Pd–I. It had 1 of its 2 ligands, and took 1 from other atoms. Its own record lists a doubt.", "r²SCAN+rVV10": 6.69, "RPBE": 3.61, "rev-vdW-DF2": 5.91}, {"member": "7.6 per nm², or 1/2 for each (1×1) cell of the unreconstructed face", "note": "Bonds cut: 2 Pd–Pd and 2 Pd–I. It had 2 of its 2 ligands already. Its own record lists a doubt.", "r²SCAN+rVV10": 2.97, "RPBE": 1.07, "rev-vdW-DF2": 2.72}, {"member": "11.4 per nm², or 3/4 for each (1×1) cell of the unreconstructed face", "note": "Bonds cut: 1 Pd–Pd and 4 Pd–I. It had 2 of its 2 ligands already. Its own record lists a doubt.", "r²SCAN+rVV10": 3.07, "RPBE": 0.95, "rev-vdW-DF2": 2.72}], "agreement": {"margin": 0.03, "all methods": {"on_each_member's_sign": {"agree": 4, "disagree": 0}, "on_each_pair's_order": {"agree": 5, "disagree": 1}}, "RPBE against r²SCAN+rVV10": {"on_each_member's_sign": {"agree": 4, "disagree": 0}, "on_each_pair's_order": {"agree": 5, "disagree": 1}, "mean_difference": -2.48, "mean_absolute_difference_as_percent_of_the_mean_size": 50.5, "mean_absolute_difference_in_changes_between_members_as_percent_of_their_mean_size": 27.5}, "rev-vdW-DF2 against r²SCAN+rVV10": {"on_each_member's_sign": {"agree": 4, "disagree": 0}, "on_each_pair's_order": {"agree": 5, "disagree": 0, "too_close_to_tell": 1}, "mean_difference": -0.53, "mean_absolute_difference_as_percent_of_the_mean_size": 10.8, "mean_absolute_difference_in_changes_between_members_as_percent_of_their_mean_size": 12.8}}}]}